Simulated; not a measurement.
{"material": "AlN with Be on 12.5% of the cation sites and Zr on 12.5% of the cation sites, stress-free", "wanted": "its permittivity, stiffness and piezoelectric constants", "series": ["AlN with 6 X on cation sites and 6 Zr on cation sites, in a cell of 48 formula units, stress-free: the element X changes", "AlN with 6 Be on cation sites and 6 X on cation sites, in a cell of 48 formula units, stress-free: the element X changes", "AlN with n Be on cation sites and n Zr on cation sites, in a cell of 48 formula units, stress-free: the number n changes"], "method": "Plane-wave PAW DFT in our DFT code, at 0 K, in a neutral periodic cell of 48 formula units, Al36Be6Zr6N48, with a smooth cutoff centred at 570 eV (510 in HSE06). Structures were searched with the learned potential PET-MAD, and relaxed on the forces of r²SCAN+rVV10. The cations are in one fixed quasi-random arrangement. The cell's a and c are relaxed, and it keeps its hexagonal shape. Values in r²SCAN, PBEsol, LDA and HSE06 are each relaxed again in that functional, on its own lattice. Gaps are between the last filled and the first empty level on four k-points that include Γ, after a search for lower electronic states. Optical permittivities and Born charges are by perturbation theory, on k-points that our DFT code refines. The ions' harmonic response, the stiffness and the Berry phases are by finite differences on the k-point (¼, ¼, ¼), and in HSE06 on those four points.", "definitions": "Permittivities are relative and at fixed strain, stiffnesses are at fixed field, and piezoelectric constants are the proper ones. All are those of one domain, with no part from moving walls, hopping defects or a change of phase. Axis 3 is c, from a cation to the anion that it bonds along c, and the tensors are averaged about it. d33f = e33/C33 and e31f = e31 − e33·C13/C33 are a clamped film's, kt² = e33²/(e33² + ε₀·ε33·C33), and the sound speed is the longitudinal one at open circuit. The effective polar frequency is that at which one vibration with all the Born charges' strength would give the ions' part of the permittivity. The shifts are means along axis 3, for a field or a strain along it, and linearity is tested only there. Coordinations are Hoppe's effective ones.", "known_errors": ["Mean errors of r²SCAN+rVV10 against measurements at room temperature, with marks that were set beforehand: undoped wurtzites' stiffness, 5% on 15 values (mark 10%); undoped wurtzites' piezoelectric constants, 17% on 6 values (mark 20%); undoped wurtzites' static permittivity, 8% on 5 values (mark 15%); AlScN's stiffness, 5% on 14 values (mark 10%) and 8% on 6 changes with doping (mark 50%); AlScN's piezoelectric constants e, 10% on 11 values (mark 20%) and 22% on 2 changes with doping (mark 50%); AlScN's piezoelectric constants d, 13% on 7 values (mark 30%); d33 in wurtzite alloys other than AlScN, 57% on 4 values (mark 30%), which misses; their gain in d33, 37% on 6 changes with doping (mark 50%); AlN alloys' coupling, 36% on 7 values (mark 30%) and 65% on 2 changes with doping (mark 50%), which misses; AlN alloys' sound speed, 6% on 5 values (mark 7%) and 20% on 3 changes with doping (mark 50%); AlN alloys' static permittivity, 19% on 8 values (mark 20%); wurtzites' optical permittivity, 12% on 11 values (mark 10%) and 37% on 5 changes with doping (mark 50%), which misses.", "For AlN and its alloys alone, the sizes were off by these amounts: static permittivity −35 to +15% (9 values); constants e −13 to +24% (14 values); constants d −22 to +28% (9 values); coupling −4 to +94% (7 values); stiffness −16 to +14% (19 values); optical permittivity −6 to −3% (3 values).", "Most alloys' measured values are films' or resonators', and laboratories differ by up to about half, so that error may not all be the method's. Strained films, GaN's piezoelectric constants and hosts other than AlN, GaN and ZnO weren't checked against measurements.", "Against denser k-meshes, in three alloys, the semilocal permittivities, stiffnesses and e33 moved by 0.2% at most, and the shears' e by under 2%.", "In 8 polar cells VASP, along our DFT code's patterns of shifts, differed on average by 12.6% in the ions' part of ε33, 1.2% in e33 and 0.3% in C33.", "In 12 nitride alloys, the standard deviation between two or three quasi-random arrangements was 0 to 8% in e33, 1 to 12% in d33f and 0 to 5% in ε33."], "doubts": ["Some of these results are doubtful; see the notes after them."], "phases": {"wurtzite": {"static_permittivity_33": {"r²SCAN+rVV10": 19.55, "r²SCAN": 16.02, "PBEsol": 16.26, "LDA": 15.53, "HSE06": 15.93}, "static_permittivity_11": {"r²SCAN+rVV10": 9.77, "r²SCAN": 9.82, "PBEsol": 10.26, "LDA": 10.04, "HSE06": 9.67}, "optical_permittivity_33": {"r²SCAN+rVV10": 5.05, "r²SCAN": 5.03, "PBEsol": 5.56, "LDA": 5.47, "HSE06": 4.87}, "optical_permittivity_11": {"r²SCAN+rVV10": 4.84, "r²SCAN": 4.82, "PBEsol": 5.28, "LDA": 5.21, "HSE06": 4.67}, "e33_C_per_m2": {"r²SCAN+rVV10": 0.77, "r²SCAN": 1.46, "PBEsol": 2.42, "LDA": 2.49, "HSE06": 1.5}, "e31_C_per_m2": {"r²SCAN+rVV10": -0.85, "r²SCAN": -0.72, "PBEsol": -0.79, "LDA": -0.82, "HSE06": -0.74}, "e15_C_per_m2": {"r²SCAN+rVV10": -0.22, "r²SCAN": -0.19, "PBEsol": -0.26, "LDA": -0.28, "HSE06": -0.21}, "d33_pm_per_V": {"r²SCAN+rVV10": 6.0, "r²SCAN": 8.5, "PBEsol": 14.4, "LDA": 14.2, "HSE06": 9.1}, "d31_pm_per_V": {"r²SCAN+rVV10": -3.2, "r²SCAN": -3.6, "PBEsol": -5.6, "LDA": -5.5, "HSE06": -3.8}, "d15_pm_per_V": {"r²SCAN+rVV10": -2.1, "r²SCAN": -1.8, "PBEsol": -2.6, "LDA": -2.7, "HSE06": -1.9}, "d33f_pm_per_V": {"r²SCAN+rVV10": 3.02, "r²SCAN": 5.39, "PBEsol": 9.16, "LDA": 9.0, "HSE06": 5.64}, "e31f_C_per_m2": {"r²SCAN+rVV10": -1.21, "r²SCAN": -1.36, "PBEsol": -1.93, "LDA": -2.0, "HSE06": -1.42}, "thickness_coupling_kt2_percent": {"r²SCAN+rVV10": 1.3, "r²SCAN": 5.3, "PBEsol": 13.3, "LDA": 14.0, "HSE06": 5.7}, "C33_GPa": {"r²SCAN+rVV10": 255, "r²SCAN": 272, "PBEsol": 264, "LDA": 277, "HSE06": 266}, "C11_GPa": {"r²SCAN+rVV10": 342, "r²SCAN": 341, "PBEsol": 321, "LDA": 336, "HSE06": 344}, "C12_GPa": {"r²SCAN+rVV10": 146, "r²SCAN": 142, "PBEsol": 142, "LDA": 150, "HSE06": 146}, "C13_GPa": {"r²SCAN+rVV10": 119, "r²SCAN": 118, "PBEsol": 124, "LDA": 131, "HSE06": 122}, "C44_GPa": {"r²SCAN+rVV10": 109, "r²SCAN": 109, "PBEsol": 100, "LDA": 104, "HSE06": 111}, "sound_speed_along_c_km_per_s": {"r²SCAN+rVV10": 8.4, "r²SCAN": 8.88, "PBEsol": 9.14, "LDA": 9.29, "HSE06": 8.78}, "gap_eV": {"r²SCAN+rVV10": 2.59, "r²SCAN": 2.62, "PBEsol": 2.22, "LDA": 2.18, "HSE06": 3.48}, "lattice_constants_A": {"r²SCAN+rVV10": [3.157, 4.925], "r²SCAN": [3.16, 4.937], "PBEsol": [3.164, 4.912], "LDA": [3.141, 4.871], "HSE06": [3.158, 4.916]}, "what_explains_them_in_r²SCAN+rVV10": {"c_over_a": 1.56, "mean_u": 0.3908, "least_and_most_buckling_of_a_column_A": [0.2, 0.7], "volume_per_cation_site_A3": 21.25, "density_g_per_cm3": 3.654, "by_element": {"Al": {"coordination": 4.0, "bond_A": 1.893, "bader_charge_e": 2.5, "born_charge_11_33_e": [2.6, 2.77], "shift_against_N_pm_per_MV_per_cm": 0.43, "shift_against_N_pm_per_percent_of_strain": 0.76}, "Zr": {"coordination": 4.1, "bond_A": 2.057, "bader_charge_e": 2.3, "born_charge_11_33_e": [3.85, 4.34], "shift_against_N_pm_per_MV_per_cm": 1.73, "shift_against_N_pm_per_percent_of_strain": 0.32}, "Be": {"coordination": 3.6, "bond_A": 1.815, "bader_charge_e": 1.73, "born_charge_11_33_e": [1.83, 1.86], "shift_against_N_pm_per_MV_per_cm": 2.32, "shift_against_N_pm_per_percent_of_strain": -3.9}, "N": {"coordination": 3.9, "bond_A": 1.899, "bader_charge_e": -2.38, "born_charge_11_33_e": [-2.66, -2.85]}}, "largest_shear_stress_that_the_held_shape_leaves_GPa": 0.4, "effective_polar_frequency_11_33_per_cm": [602, 375], "ions'_part_of_the_permittivity_33": {"linear": 14.5, "between fields of ±1 MV/cm": 20.66}, "with_the_ions_clamped": {"e33_C_per_m2": -0.48, "C33_GPa": 430}, "ions'_part_of_e33_C_per_m2": {"linear": 1.25, "between strains of ±0.5%": 0.59}}}}, "changes": {"from": "AlN, stress-free", "the wurtzite phase's static permittivity along c": {"r²SCAN+rVV10": 10.4, "r²SCAN": 6.85, "PBEsol": 6.47, "LDA": 6.0, "HSE06": 6.78, "methods_agree_on_the_sign": "yes"}, "the wurtzite phase's e33, in C/m²": {"r²SCAN+rVV10": -0.74, "r²SCAN": 0.0, "PBEsol": 0.83, "LDA": 0.85, "HSE06": -0.03, "methods_agree_on_the_sign": "no"}, "the wurtzite phase's d33 with its plane clamped, in pm/V": {"r²SCAN+rVV10": -0.9, "r²SCAN": 1.58, "PBEsol": 4.68, "LDA": 4.57, "HSE06": 1.62, "methods_agree_on_the_sign": "no"}, "the wurtzite phase's thickness coupling kt², in %": {"r²SCAN+rVV10": -5.5, "r²SCAN": -1.1, "PBEsol": 5.7, "LDA": 6.1, "HSE06": -1.4, "methods_agree_on_the_sign": "no"}, "the wurtzite phase's C33, in GPa": {"r²SCAN+rVV10": -129, "r²SCAN": -112, "PBEsol": -90, "LDA": -94, "HSE06": -115, "methods_agree_on_the_sign": "yes"}}, "r²SCAN+rVV10_structure_of_the_wurtzite_phase": {"cell_A": [[9.47, 0.0, 0.0], [0.0, 10.935, 0.0], [0.0, 0.0, 9.851]], "fractional_positions": {"Al": "0.9982 0.0045 0.9991; 0.1649 0.2429 0.9981; 0.0040 0.1605 0.2534; 0.1672 0.4069 0.2500; 0.0000 0.9987 0.5014; 0.1695 0.2389 0.5070; 0.0049 0.1668 0.7502; 0.1699 0.4115 0.7554; 0.0019 0.4972 0.9958; 0.0041 0.6734 0.2575; 0.1693 0.9275 0.2560; 0.9988 0.4982 0.5079; 0.1673 0.7610 0.5137; 0.9940 0.6631 0.7449; 0.1746 0.9341 0.7435; 0.3324 0.1620 0.2535; 0.4986 0.3997 0.2515; 0.4992 0.2390 0.5184; 0.3359 0.4936 0.9922; 0.5055 0.7677 0.9889; 0.4960 0.9336 0.2506; 0.4948 0.7649 0.5137; 0.4927 0.9283 0.7552; 0.8341 0.2382 0.9957; 0.6638 0.1569 0.2520; 0.6642 0.9973 0.4997; 0.8338 0.2445 0.5057; 0.6718 0.1597 0.7470; 0.8311 0.4129 0.7561; 0.6613 0.5025 0.9860; 0.8321 0.7552 0.9945; 0.8348 0.9241 0.2468; 0.6679 0.4960 0.5177; 0.8341 0.7543 0.5082; 0.6593 0.6681 0.7526; 0.8312 0.9196 0.7559", "Zr": "0.1653 0.7588 0.9655; 0.4976 0.2367 0.9682; 0.3301 0.6691 0.2268; 0.3367 0.4977 0.5081; 0.8345 0.4113 0.2403; 0.6673 0.6732 0.2493", "Be": "0.3339 0.0050 0.0017; 0.3370 0.0073 0.5102; 0.3241 0.1586 0.7519; 0.5060 0.4142 0.7592; 0.3389 0.6682 0.7383; 0.6655 0.9964 0.0037", "N": "0.0018 0.0012 0.1927; 0.1637 0.2461 0.1925; 0.9988 0.1651 0.4442; 0.1548 0.4088 0.4422; 0.9972 0.0013 0.6925; 0.1706 0.2488 0.6958; 0.9996 0.1680 0.9414; 0.1664 0.4137 0.9468; 0.0151 0.5093 0.1909; 0.1525 0.7635 0.1878; 0.0021 0.6668 0.4514; 0.1674 0.9202 0.4482; 0.9993 0.4958 0.6981; 0.1704 0.7504 0.7129; 0.9827 0.6569 0.9362; 0.1699 0.9379 0.9368; 0.3296 0.0032 0.1865; 0.5017 0.2409 0.1911; 0.3356 0.1660 0.4446; 0.5160 0.4060 0.4437; 0.3357 0.0105 0.6840; 0.5029 0.2522 0.7127; 0.3153 0.1543 0.9341; 0.5000 0.4238 0.9347; 0.3350 0.4806 0.1965; 0.5033 0.7714 0.1858; 0.3321 0.6794 0.4450; 0.4965 0.9221 0.4429; 0.3333 0.5081 0.7110; 0.4906 0.7513 0.7042; 0.3477 0.6628 0.9786; 0.4987 0.9304 0.9455; 0.6681 0.9982 0.1896; 0.8339 0.2333 0.1906; 0.6682 0.1649 0.4464; 0.8327 0.4166 0.4508; 0.6674 0.9964 0.6892; 0.8362 0.2496 0.6956; 0.6842 0.1471 0.9377; 0.8317 0.4116 0.9556; 0.6498 0.4947 0.1829; 0.8472 0.7559 0.1899; 0.6630 0.6659 0.4593; 0.8331 0.9148 0.4404; 0.6648 0.4984 0.7066; 0.8300 0.7506 0.6969; 0.6664 0.6712 0.9495; 0.8351 0.9171 0.9463"}}, "notes_on_the_results": {"doubts": ["The wurtzite phase's ions don't respond linearly to fields of ±1 MV/cm in r²SCAN+rVV10, so its linear values may hold only for much smaller ones.", "The wurtzite phase's ions don't respond linearly to strains of ±0.5% in r²SCAN+rVV10, so its linear values may hold only for much smaller ones.", "The methods disagree widely on the wurtzite phase's d33 with its plane clamped, in pm/V: from 3.02 to 9.16."]}, "run_times": ["one phase's search with PET-MAD, and its r²SCAN+rVV10 relaxations in our DFT code, 2 runs (96 atoms): 131 to 252 s each on 8 vCPUs (Intel Xeon).", "r²SCAN+rVV10 relaxations and responses to fields and strains, for 1 phase, in our DFT code (96 atoms): 1,460 s on 16 vCPUs (Intel Xeon).", "the phases relaxed again in r²SCAN, in our DFT code, with steps from PET-MAD (96 atoms): 68 s on 8 vCPUs (Intel Xeon).", "r²SCAN relaxations and responses to fields and strains, for 1 phase, in our DFT code (96 atoms): 1,275 s on 16 vCPUs (Intel Xeon).", "the phases relaxed again in PBEsol, in our DFT code, with steps from PET-MAD (96 atoms): 95 s on 8 vCPUs (Intel Xeon).", "PBEsol relaxations and responses to fields and strains, for 1 phase, in our DFT code (96 atoms): 613 s on 16 vCPUs (Intel Xeon).", "the phases relaxed again in LDA, in our DFT code, with steps from PET-MAD (96 atoms): 53 s on 8 vCPUs (Intel Xeon).", "LDA relaxations and responses to fields and strains, for 1 phase, in our DFT code (96 atoms): 327 s on 16 vCPUs (Intel Xeon).", "HSE06 relaxations and responses to fields and strains, for 1 phase, in our DFT code (96 atoms): 4,581 s on 16 vCPUs (Intel Xeon)."]}